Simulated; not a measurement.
{"formula": "Sr2CoTeO6", "space_group": "P-1", "property": "orbital make-up of the electronic states", "method": {"name": "r²SCAN+U (U = 2.3 eV on Co), with Löwdin's projections of the states", "program": "our DFT code", "known_error": "In our tests on eleven compounds of Cr to Ni, VASP's U, which acts on other orbitals than our DFT code's, gave the d states 1 to 9 points more of the valence edge, in one made the lowest empty state another band's, and moved the d states' centre up by up to 0.4 eV and the anion's p down by up to 0.6 in the five where those were compared, while another choice of orbitals often changes a share by 10 to 60% of itself."}, "notes": ["Our DFT code projects the states on free atoms' orbitals, made orthogonal by Löwdin's method, and our own script averages over energy, so counts and shares are approximate.", "A shell's centre is the mean energy of the middle 80% of its filled states, over all its element's atoms, and its marks are the means around their 10% and 90% points. Its count includes its share of the bonds, so a formally empty shell has one too.", "What a shell has below the lowest energy that is counted, as in the 2s bands of N, O and F, is left out, so its count can be short.", "Energies are from the valence-band top, and states are counted down to −12 eV, or −17 for Te 5s. A shell may have gaps between its marks, so its centre is a mean and needn't be a level. Weight in a distant band can pull a mark far out, and the centre too.", "The U lowers the filled states of the shell that it acts on and raises the empty ones, so these figures depend on its size.", "The shares of the highest filled and the lowest empty state are means over any states that are degenerate with them. Those within 0.3 eV can differ, since a flatter band nearby can outweigh that state.", "The empty d shell of Sr is projected on for the shares, and not for the counts.", "The d shell of Sr is wide enough to take in part of the neighbours' states, so its weight in the filled states can be too high.", "These states are calculated without spin–orbit coupling, which would split Te 5p.", "The remaining notes are on the crystal's structure and ground state.", "In our tests on oxides, the gap in r²SCAN with a U missed measured ones by 0.5 eV on average, and was about as often too wide as too narrow.", "r²SCAN+U can choose the wrong magnetic order, or give one to a crystal that really has none.", "With a U, an order of the d orbitals can distort a crystal far more than it really does."], "caution": "Some of these results are doubtful; see the notes after them.", "values": {"filled_shells": {"Co 3d": {"electrons_per_atom": 7.2, "centre_eV": -2.62, "lower_mark_eV": -5.2, "upper_mark_eV": -0.3}, "Te 5s": {"electrons_per_atom": 0.7, "centre_eV": -9.83, "lower_mark_eV": -10.5, "upper_mark_eV": -8.1}, "Te 5p": {"electrons_per_atom": 1.2, "centre_eV": -5.93, "lower_mark_eV": -6.6, "upper_mark_eV": -3.5}, "O 2p": {"electrons_per_atom": 5.2, "centre_eV": -2.71, "lower_mark_eV": -5.9, "upper_mark_eV": -1.0}}, "shares_within_0.3_eV_of_the_valence_band_top_percent": {"Co 3d": 63, "O 2p": 34, "Sr 4d": 1, "the rest": 1}, "shares_within_0.3_eV_of_the_conduction_band_bottom_percent": {"O 2p": 30, "Te 5s": 27, "Co 3d": 1, "Sr 4d": 1, "the rest": 42}, "shares_of_the_highest_filled_state_percent": {"Co 3d": 58, "O 2p": 40, "Sr 4d": 1, "the rest": 1}, "shares_of_the_lowest_empty_state_percent": {"O 2p": 27, "Te 5s": 26, "the rest": 46}}, "structure": {"cell": {"a": 5.603, "b": 5.613, "c": 5.614, "alpha": 60.35, "beta": 60.73, "gamma": 60.29}, "sites": [["Sr", "2i", 0.2481, 0.2507, 0.2528], ["Co", "1a", 0, 0, 0], ["Te", "1h", 0.5, 0.5, 0.5], ["O", "2i", 0.2196, 0.3017, 0.7203], ["O", "2i", 0.2454, 0.7829, 0.6956], ["O", "2i", 0.3176, 0.7368, 0.2037]], "relaxed_in": "r²SCAN+U (U = 2.3 eV on Co)", "starting_structure": "a calculated one from the Alexandria database"}, "ground_state": {"method": "r²SCAN+U", "program": "our DFT code", "energy_above_hull_meV_per_atom": 0, "magnetic_order": "antiferromagnetic"}, "notes_on_the_results": {"notes": ["The rest of the states lies in shells that aren't named, such as most elements' outer s, or in no orbital, as between the atoms. At the conduction-band bottom it is so large that the named shells are a poor description. Most metals' empty p shells aren't projected on, so their neighbours' counts and shares take in part of that weight.", "The remaining notes are on the crystal's structure and ground state.", "The crystal's relaxation began in space group C2/m with 10 atoms in the primitive cell, and didn't keep that symmetry.", "The electrons with a U may settle in several states, and this is the lowest that a search found in this cell."]}, "run_times": {"this_property": ["Our DFT code, r²SCAN+U single point with density of states, 2 runs (20 atoms, 100 k-points, 700-point k-mesh for the density of states, spin-polarised): 2.3 to 2.6 min each on 16 vCPUs (AMD EPYC).", "Of these, the runs added for the analysis of the shells (methods run: r²SCAN+U) used 36 vCPU-minutes.", "Of these, the runs added for the analysis of the band edges (methods run: r²SCAN+U) used 41 vCPU-minutes.", "A calculation may also rest on runs that weren't added for it."]}}